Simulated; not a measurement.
{"formula": "Rb5P3O10", "space_group": "C2/c", "property": "relaxed structure and formation energy", "method": {"name": "r²SCAN", "program": "dft", "known_error": "On oxides and halides in our tests, it missed measured formation enthalpies by 0.07 eV per atom and volumes by 1% on average. Its competing phases and elements may have used any of our builds. Put on one zero, their energies agreed within 0.13 meV per atom in nine of ten, but about one magnetic run in fifty ended in another state."}, "notes": ["A learned potential took the relaxation's first steps, and DFT finished it. No distortion of lower symmetry was looked for, except any that an order of spins or orbitals brings, so the crystal may be unstable against one.", "The hull is built from a list of measured and predicted phases of these elements, in the same method. Most of those were relaxed by a learned potential and then loosely by DFT, which in a few left the potential's cell as it was.", "A label such as Rb1 counts that element's sites, in the structure's order.", "The formation energy is relative to bcc Rb, black P (measured enthalpies usually start from red P or else from white P, which lies higher) and O₂ molecules.", "Our list of phases has no other structure of this formula, so none was compared.", "The gap in r²SCAN is typically 20 to 30% too narrow, by our tests."], "structure": {"cell": {"a": 11.012, "b": 6.235, "c": 19.744, "beta": 96.8}, "sites": [["Rb", "4c", 0.25, 0.25, 0], ["Rb", "8f", 0.1014, 0.2393, 0.5761], ["Rb", "8f", 0.1999, 0.1809, 0.8188], ["P", "4e", 0, 0.3966, 0.25], ["P", "8f", 0.0561, 0.272, 0.3929], ["O", "8f", 0.0509, 0.2279, 0.3084], ["O", "8f", 0.0742, 0.2518, 0.0902], ["O", "8f", 0.1026, 0.4774, 0.7261], ["O", "8f", 0.1114, 0.4932, 0.4051], ["O", "8f", 0.1384, 0.0917, 0.4228]], "relaxed_in": "r²SCAN", "before_relaxation": {"source": "a guess, made by putting other elements into another crystal's structure, and relaxing or resizing it with learned potentials", "space_group": "C2/c", "cell": {"a": 11.042, "b": 6.197, "c": 19.852, "beta": 97.45}, "sites": [["Rb", "4c", 0.25, 0.25, 0], ["Rb", "8f", 0.0991, 0.2384, 0.5772], ["Rb", "8f", 0.2003, 0.1787, 0.8184], ["P", "4e", 0, 0.3947, 0.25], ["P", "8f", 0.0571, 0.2729, 0.393], ["O", "8f", 0.0497, 0.225, 0.3088], ["O", "8f", 0.0725, 0.2615, 0.0896], ["O", "8f", 0.1024, 0.4779, 0.7271], ["O", "8f", 0.1162, 0.4929, 0.4044], ["O", "8f", 0.1368, 0.0875, 0.4229]]}}, "values": {"formation_energy_eV_per_atom": -2.433, "energy_above_hull_meV_per_atom": 0, "cohesive_energy_eV_per_atom": 4.78, "band_gap_eV": 4.83, "gap_is_direct": true, "least_direct_gap_eV": 4.83, "density_g_per_cm3": 3.36, "volume_Å3_per_atom": 18.69, "magnetic_order": "none", "dimensions_of_bonding": 3, "is_polar": false, "nearest_neighbours_Å": {"P–O": 1.5, "Rb–O": 2.73}, "neighbours": {"Rb1": "6 O (4 at 2.78 and 2 at 2.82 Å) [RbO₆ octahedron, angles 84 to 96°]", "Rb2": "10 O at 2.94 to 3.74 Å [2 more O at 4.17 to 4.22 Å]", "Rb3": "6 O at 2.73 to 3.02 Å", "P1 and P2": "4 O at 1.50 to 1.68 Å", "O1": "2 P at 1.61 and 1.68 Å (125° apart) and 1 Rb at 3.02 Å", "O2": "1 P at 1.52 Å and 5 Rb (4 at 2.78 to 3.20 and 1 at 3.61 Å)", "O3": "1 P at 1.50 Å and 3 Rb (1 at 2.73, 1 at 2.75 and 1 at 3.31 Å)", "O4": "1 P at 1.52 Å and 5 Rb (3 at 2.78 to 2.94 and 2 at 3.46 to 3.74 Å)", "O5": "1 P at 1.52 Å and 5 Rb at 2.81 to 3.35 Å"}, "shortest_distances_of_other_pairs_Å": {"Rb–Rb": 3.58, "Rb–P": 3.59}, "lowest_mixture_of_other_formulas": [{"formula": "Rb4P2O7", "space_group": "P6_3/mmc", "share_of_atoms": 0.722, "formation_energy_eV_per_atom": -2.411, "structure_is_by_analogy": true}, {"formula": "RbPO3", "space_group": "P2_1/c", "share_of_atoms": 0.278, "formation_energy_eV_per_atom": -2.446, "structure_is_from": "the Materials Project"}], "energy_above_that_mixture_meV_per_atom": -12}, "notes_on_the_results": {"notes": ["Through its 4 O, P1 shares corners with 2 P (P–O–P 125°). Through its 4 O, P2 shares a corner with 1 P (P–O–P 125°). That count leaves out Rb.", "The relaxed crystal is itself among the listed phases, one built by analogy with a form of Na₅P₃O₁₀.", "No moments survive from a start with parallel spins.", "The band gap is direct, at Γ."]}, "run_times": {"relaxation_and_ground_state": ["The learned potential PET-MAD, first guess at the structure, which DFT may not use (36 atoms): 17 s on 4 vCPUs (AMD EPYC).", "r²SCAN single point, 2 runs (36 atoms): 6 s (15 k-points, spin-polarised) and 8 s (60 k-points) on 16 vCPUs (AMD EPYC).", "r²SCAN relaxation (36 atoms, 15 k-points, 9 steps): 30 s on 16 vCPUs (Intel Xeon).", "r²SCAN single point with band energies, 2 runs (36 atoms, 15 k-points): 5 s (bands at 11 k-points) and 10 s (bands at 47 k-points) on 16 vCPUs (AMD EPYC).", "Together these used 17 vCPU-minutes."]}}